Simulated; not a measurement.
{"formula": "ScMg2Bi", "space_group": "P4/mmm", "property": "orbital make-up of the electronic states", "method": {"name": "r²SCAN, with Löwdin's projections of the states", "program": "our DFT code", "known_error": "In our tests on 61 crystals, our DFT code and VASP agreed within 0.05 eV on a centre and 1 point on a share nine times in ten, but another choice of orbitals often changes a share by 10 to 60% of itself, and typically moves a centre by 0.1 eV, or by 0.3 for an early metal's d and 0.7 for a metal's p."}, "notes": ["Our DFT code projects the states on free atoms' orbitals, made orthogonal by Löwdin's method, and our own script averages over energy, so counts and shares are approximate.", "A shell's centre is the mean energy of the middle 80% of its filled states, over all its element's atoms, and its marks are the means around their 10% and 90% points. Its count includes its share of the bonds, so a formally empty shell has one too.", "Energies are from the Fermi level, and states are counted down to −17 eV. A shell may have gaps between its marks, so its centre is a mean and needn't be a level. Weight in a distant band can pull a mark far out, and the centre too.", "Densities of states are of both spins, and are converged to about 5%, except beside narrow peaks and in dips. Those at the Fermi level are averaged over about 0.1 eV, so beside a steep edge they take in its tail.", "The rest of the states lies in shells that aren't named, such as most elements' outer s, or in no orbital, as between the atoms. Most metals' empty p shells aren't projected on, so their neighbours' counts and shares take in part of that weight.", "The d shell of Sc is wide enough to take in part of the neighbours' states, so its weight in the filled states and at the Fermi level can be too high.", "These states are calculated without spin–orbit coupling, which would split Bi 6p."], "structure": {"cell": {"a": 4.431, "c": 4.751}, "sites": [["Sc", "1a", 0, 0, 0], ["Mg", "2e", 0, 0.5, 0.5], ["Bi", "1c", 0.5, 0.5, 0]], "relaxed_in": "r²SCAN", "starting_structure": "a calculated one from the Alexandria database"}, "values": {"filled_shells": {"Sc 3d": {"electrons_per_atom": 2.2, "centre_eV": -1.61, "lower_mark_eV": -4.6, "upper_mark_eV": -0.1}, "Bi 6s": {"electrons_per_atom": 1.8, "centre_eV": -11.92, "lower_mark_eV": -12.3, "upper_mark_eV": -8.7}, "Bi 6p": {"electrons_per_atom": 4.3, "centre_eV": -3.67, "lower_mark_eV": -5.5, "upper_mark_eV": -1.9}}, "states_at_the_fermi_level_per_eV_per_atom": 0.68, "mean_states_per_eV_per_atom_in_ranges_from_the_fermi_level": {"−1.5 to 0 eV": 0.36, "−0.3 to 0 eV": 0.67, "0 to 0.3 eV": 0.63, "0 to 1.5 eV": 0.92}, "shares_at_the_fermi_level_percent": {"Sc 3d": 53, "Bi 6p": 7, "Bi 6s": 2, "the rest": 38}, "states_at_the_fermi_level_per_eV_per_atom_of_its_element": {"Sc 3d": 1.43, "Bi 6s": 0.053, "Bi 6p": 0.19}}, "ground_state": {"method": "r²SCAN", "program": "our DFT code", "energy_above_hull_meV_per_atom": 147, "magnetic_order": "none"}, "notes_on_the_results": {"notes": ["Within 1.5 eV of the Fermi level the density of states, per eV and atom and averaged over about 0.1 eV, is highest (1.63) at +1.45 eV. Within 1.5 eV of the Fermi level it is lowest (0.22) at −1.15 eV."]}, "run_times": {"this_property": ["Our DFT code, r²SCAN single point with density of states (4 atoms, 8×8×8 k-mesh, 3,150-point k-mesh for the density of states): 32 s on 4 vCPUs (Intel Xeon)."]}}